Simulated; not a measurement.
{"formula": "Mg3HgSe4", "space_group": "P-43m", "property": "quasiparticle band gap", "method": {"name": "G₀W₀ from r²SCAN, without phonons or spin–orbit coupling, but for the values that name the coupling", "program": "dft", "known_error": "In our tests on 16 semiconductors with heavy atoms, none an oxide, G₀W₀ from r²SCAN missed the measured band gap by 0.2 eV on average without spin–orbit coupling, and by 0.13 with it."}, "notes": ["For the gap with spin–orbit coupling, each band edge is moved as the coupling moves it in r²SCAN.", "Excitons absorb light below this gap: by some tens of meV in a covalent semiconductor, by up to several tenths of an eV in an oxide, and by 1 to 4 eV where molecular ions or separate groups, such as NO₂⁻ or VO₄³⁻, hold them.", "The DFT code gives the quasiparticle levels, and our own scripts extrapolate them in plane waves and k-points and interpolate them onto a denser mesh of k-points."], "values": {"band_gap_eV": 2.94, "gap_type": "direct", "valence_top_at": "Γ", "conduction_bottom_at": "Γ", "least_direct_gap_eV": 2.94, "numerical_error_eV": 0.08, "quasiparticle_weight_at_valence_top": 0.77, "quasiparticle_weight_at_conduction_bottom": 0.8, "gap_between_the_same_states_in_r²SCAN_eV": 1.87, "gap_between_the_same_states_with_bare_exchange_eV": 7.7, "band_gap_with_spin_orbit_eV": 2.83, "least_direct_gap_with_spin_orbit_eV": 2.83}, "structure": {"cell": {"a": 5.979}, "sites": [["Mg", "3c", 0, 0.5, 0.5], ["Hg", "1a", 0, 0, 0], ["Se", "4e", 0.2575, 0.2575, 0.2575]], "relaxed_in": "r²SCAN+rVV10", "starting_structure": "a calculated one, made by putting other elements into a structure from the Materials Project or the Crystallography Open Database and relaxing it with the learned potential PET-OMat"}, "ground_state": {"method": "r²SCAN+rVV10", "program": "dft", "energy_above_hull_meV_per_atom": 31, "band_gap_eV": 1.84, "band_gap_with_spin_orbit_eV": 1.72, "magnetic_order": "none"}, "notes_on_the_results": {"notes": ["G₀W₀ starts from r²SCAN without rVV10, whose gap on this structure is 1.87 eV.", "On 32 k-points, with the screening and the empty bands cut off at 100 eV, G₀W₀'s gap is an unconverged 2.78 eV. Extrapolating the mesh, from 16 and 32 points, changes that by +0.07 eV. Extrapolating the basis, by runs with harder PAW files and cutoffs of up to 260 eV on a coarser mesh, and by a remainder that is fitted to higher cutoffs in small cells, changes it by +0.10 eV. The numerical error is about ±0.08 eV, mostly from the k-mesh."]}, "run_times": {"this_property": ["G₀W₀@r²SCAN quasiparticle energies with their ground state, 6 runs (8 atoms): from 9 s (2 k-points, 542 bands, 100 eV screening cutoff) to 47 s (2 k-points, 2,092 bands, 260 eV screening cutoff) on 4 vCPUs (AMD EPYC), summing to 2.4 min.", "r²SCAN single point, 2 runs (8 atoms): 7 s (54 k-points) and 8 s (256 k-points) on 4 vCPUs.", "r²SCAN single point with band energies, 2 runs (8 atoms, 54 k-points): 6 s (bands at 2 k-points) and 9 s (bands at 19 k-points) on 4 vCPUs.", "r²SCAN+SOC single point with band energies (8 atoms, 54 k-points, with a search for the band edges over many further k-points): 8 s on 16 vCPUs (AMD EPYC).", "Together these used 14 vCPU-minutes."]}}